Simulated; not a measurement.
{"formula": "CaCoGa4", "space_group": "Pmma", "property": "relaxed structure and formation energy", "method": {"name": "r²SCAN", "program": "dft", "known_error": "On alloys and other crystals with few anions or none in our tests, it missed measured formation enthalpies by 0.05 eV per atom and volumes by 1.5% on average. Its competing phases and elements may have used any of our builds. Put on one zero, their energies agreed within 0.13 meV per atom in nine of ten, but about one magnetic run in fifty ended in another state."}, "notes": ["A learned potential took the relaxation's first steps, and DFT finished it. No distortion of lower symmetry was looked for, except any that an order of spins or orbitals brings, so the crystal may be unstable against one.", "The hull is built from a list of measured and predicted phases of these elements, in the same method. Most of those were relaxed by a learned potential and then loosely by DFT, which in a few left the potential's cell as it was.", "In our tests the cohesive energies of 22 transition metals missed by 0.4 eV per atom on average, and a compound carries its elements' errors in proportion.", "The states at the Fermi level are averaged over about 0.1 eV.", "A label such as Ga1 counts that element's sites, in the structure's order.", "The formation energy is relative to fcc Ca, ferromagnetic fcc Co (lower in r²SCAN than its usual form) and α-Ga.", "Our list of phases has no other structure of this formula, so none was compared.", "r²SCAN puts the magnetic metals Cr, Fe and Co too low in energy beside many of their compounds, so one that has been made can seem unstable, most of all where that element is among its competing phases. In our tests, the formation energies of CoSb, Co₂P, Zr₂Co, HfCo₂, FeGe, FeSi and Cr₃Si lay about 0.1 to 0.2 eV per atom above measured ones, but those of Pt's alloys with Cr or Fe (CrPt₃, FePt, FePt₃ and Fe₃Pt) lay about as far below."], "structure": {"cell": {"a": 7.656, "b": 3.899, "c": 6.821}, "sites": [["Ca", "2e", 0.25, 0, 0.3873], ["Co", "2e", 0.25, 0, 0.8178], ["Ga", "2a", 0, 0, 0], ["Ga", "2f", 0.25, 0.5, 0.053], ["Ga", "4j", 0.0695, 0.5, 0.6953]], "relaxed_in": "r²SCAN", "before_relaxation": {"source": "a calculated one, made by putting other elements into a structure from the Materials Project or the Crystallography Open Database and relaxing it with the learned potential PET-OMat", "space_group": "Pmma", "cell": {"a": 7.634, "b": 4.012, "c": 6.89}, "sites": [["Ca", "2e", 0.25, 0, 0.3845], ["Co", "2e", 0.25, 0, 0.8121], ["Ga", "2a", 0, 0, 0], ["Ga", "2f", 0.25, 0.5, 0.0518], ["Ga", "4j", 0.0703, 0.5, 0.6921]]}}, "values": {"formation_energy_eV_per_atom": -0.381, "energy_above_hull_meV_per_atom": 22, "cohesive_energy_eV_per_atom": 3.41, "band_gap_eV": 0.0, "states_at_fermi_level_per_eV_per_atom": 0.26, "unenhanced_sommerfeld_coefficient_mJ_per_K2_per_mol_of_atoms": 0.62, "density_g_per_cm3": 6.16, "volume_Å3_per_atom": 16.97, "magnetic_order": "none", "dimensions_of_bonding": 3, "is_polar": false, "nearest_neighbours_Å": {"Co–Ga": 2.28, "Ca–Co": 2.94}, "neighbours": {"Ca": "1 Co at 2.94 Å and 12 Ga (2 at 3.00, 8 at 3.18 and 2 at 3.26 Å)", "Co": "8 Ga (2 at 2.28, 2 at 2.52 and 4 at 2.53 Å) and 1 Ca at 2.94 Å", "Ga1": "2 Co at 2.28 Å (180° apart), 8 Ga (4 at 2.76 and 4 at 2.90 Å) and 2 Ca at 3.26 Å [cuboctahedron]", "Ga2": "2 Co at 2.52 Å, 8 Ga (4 at 2.76, 2 at 2.80 and 2 at 2.99 Å) and 2 Ca at 3.00 Å [distorted cuboctahedron]", "Ga3": "2 Co at 2.53 Å, 6 Ga at 2.76 to 2.99 Å and 4 Ca at 3.18 Å"}, "shortest_distances_of_other_pairs_Å": {"Ca–Ca": 3.9, "Co–Co": 3.9}, "lowest_mixture_of_other_formulas": [{"formula": "CaGa2", "space_group": "P6_3/mmc", "share_of_atoms": 0.5, "formation_energy_eV_per_atom": -0.601, "structure_is_from": "the Materials Project"}, {"formula": "CoGa2", "space_group": "P4/mmm", "share_of_atoms": 0.5, "formation_energy_eV_per_atom": -0.204, "structure_is_by_analogy": true}], "energy_above_that_mixture_meV_per_atom": 22}, "notes_on_the_results": {"notes": ["The relaxed crystal is itself among the listed phases, one from Alexandria.", "No lower state came from starting with parallel or opposed spins."]}, "run_times": {"relaxation_and_ground_state": ["The learned potential PET-OMat, first guess at the structure, which DFT may not use (12 atoms): 11 s on 4 vCPUs (AMD EPYC).", "r²SCAN single point, 7 runs (12 atoms): from 13 s (168 k-points, light settings) to 35 s (168 k-points, spin-polarised, light settings) on 4 vCPUs (AMD EPYC), summing to 2.3 min.", "r²SCAN single point, 5 runs: from 10 s (12 atoms, 450 k-points) to 18 s (24 atoms, 96 k-points, spin-polarised, light settings) on 16 vCPUs (AMD EPYC), summing to 69 s.", "r²SCAN relaxation, 2 runs (12 atoms): 12 s (450 k-points, 4 steps) and 18 s (200 k-points, 6 steps) on 16 vCPUs (AMD EPYC).", "r²SCAN single point with band energies (12 atoms, 224 k-points, bands at 210 k-points): 13 s on 16 vCPUs (AMD EPYC).", "Together these used 40 vCPU-minutes."]}}